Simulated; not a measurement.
{"formula": "Au2SCl2", "space_group": "P-1", "property": "band gap under pressure", "method": {"name": "r²SCAN+rVV10, from cells of slightly less and more volume with the shape and atoms relaxed, at 0 K", "program": "dft", "known_error": "In our tests of r²SCAN on nine mostly stiff crystals without moments, the gap's dE/d ln V was on average 1.0 eV from the measured one and its dE/dP 7 meV per GPa, though a soft crystal's error per GPa can be many times that."}, "notes": ["Its molecules, chains or layers are only weakly bound to one another, so the modulus, and any slope per GPa, is rough.", "The slopes leave out spin–orbit coupling, which can change them."], "caution": "Some of these results are doubtful; see the notes after them.", "structure": {"cell": {"a": 3.554, "b": 7.143, "c": 9.097, "alpha": 83.76, "beta": 78.68, "gamma": 79.69}, "sites": [["Au", "2i", 0.0806, 0.3658, 0.3312], ["Au", "2i", 0.2347, 0.7427, 0.9946], ["S", "2i", 0.4037, 0.5061, 0.8274], ["Cl", "2i", 0.0622, 0.9616, 0.1816], ["Cl", "2i", 0.4242, 0.7637, 0.5023]], "relaxed_in": "r²SCAN+rVV10", "starting_structure": "a calculated one from the Alexandria database"}, "values": {"gap_slope_with_pressure_meV_per_GPa": -6.7, "gap_slope_with_log_volume_eV": 0.19, "least_direct_gap_slope_with_log_volume_eV": 0.74, "hydrostatic_bulk_modulus_GPa": 28.4}, "ground_state": {"method": "r²SCAN+rVV10", "program": "dft", "energy_above_hull_meV_per_atom": 0, "band_gap_eV": 0.24, "band_gap_with_spin_orbit_eV": 0.26, "magnetic_order": "none"}, "notes_on_the_results": {"notes": ["With 1% less and more volume (steps of 0.01 in ln V), and the shape and atoms relaxed, the pressure changes by +0.30 and −0.27 GPa, which is a bulk modulus of 28.4 GPa. Each 1% of volume changes a by 0.12%, b by 0.31% and c by 0.58%, and the angles too.", "The r²SCAN+rVV10 gap changes by −1 meV when squeezed and by +3 meV when stretched, so dE/d ln V is 0.19 eV and dE/dP is −6.7 meV per GPa. The two sides differ, so that slope is rough.", "The least direct gap changes by −7 meV when squeezed and by +8 meV when stretched, so its dE/d ln V is 0.74 eV and its dE/dP is −26.0 meV per GPa.", "A slope of under 1 eV in the volume is within the method's error, so even its sign is unsure.", "The remaining notes are on the crystal's structure and ground state.", "In r²SCAN+rVV10, a gap as narrow as this crystal's is often half the real one, or less."]}, "run_times": {"this_property": ["r²SCAN+rVV10 relaxation in a fixed cell, 11 runs (10 atoms, 198 k-points): from 12 s (5 steps) to 61 s (6 steps) on 16 vCPUs, summing to 4.8 min.", "r²SCAN+rVV10 single point with band energies, 3 runs (10 atoms, 108 k-points, bands at 323 k-points): 11 to 28 s each on 16 vCPUs, summing to 58 s.", "Together these used 92 vCPU-minutes."]}}